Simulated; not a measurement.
{"formula": "Cd2GeSiAs4", "space_group": "I-4", "property": "point defect", "of": {"defect": "Tm on Cd's site", "site": ["Cd", "2c", 0, 0.5, 0.25]}, "method": {"name": "HSE06 supercell at one k-point, with the atoms held where r²SCAN+rVV10 left them after a search in PBEsol, and corrected for its size, with the 4f electrons of Tm held in the core, as many as Tm³⁺ has", "program": "VASP 6.6.1, with our DFT code for the band gap and the permittivities, and pydefect 0.10.1 for the correction", "known_error": "This sort of defect wasn't checked systematically, but donors' levels deeper than 0.1 eV were 0.3 eV from measured ones on average, and anion vacancies' 0.5 eV; any level at which the 4f shell of Tm gains or loses an electron is missing, and so is any charge that needs one."}, "notes": ["Charges from +1 to −3 were calculated, in a supercell of 48 atoms whose images lie 10.9 Å apart. There, at one mean-value k-point, away from Γ, VASP relaxed 23 defect structures with PBEsol, and then, with r²SCAN+rVV10, the best at each charge that the defect held. A relaxation stops, often at its first step in the second functional, once it is predicted to gain under 4 meV more in the first or 8 meV in the second, and that gain is counted. One that runs out of steps may have up to 50 meV left. The size correction (after Kumagai and Oba) uses a static permittivity of 14.9 to 15.0 by axis. Of two sites it is on the one that is lowest at a charge of +1, by 0.00 eV in PBEsol. Its other charges were started only there, and on another site its levels may differ.", "Only the nearest neighbours are listed, so longer bonds may be left out.", "A shallow level's depth isn't the hybrid's own, since the model takes its mass and permittivity from the study in r²SCAN."], "caution": "Some of these results are doubtful; see the notes after them.", "values": {"host_band_gap_eV": 1.01, "stable_charges": [1, 0], "transition_levels": [{"charges": "+1/0", "above_valence_band_eV": 1.01, "below_conduction_band_eV": 0.0, "kind": "shallow donor"}]}, "structure": {"cell": {"a": 5.927, "c": 11.061}, "sites": [["Cd", "2a", 0, 0, 0], ["Cd", "2c", 0, 0.5, 0.25], ["Ge", "2b", 0, 0, 0.5], ["Si", "2d", 0, 0.5, 0.75], ["As", "8g", 0.2158, 0.2557, 0.6278]], "relaxed_in": "r²SCAN+rVV10", "starting_structure": "a calculated one from the Open Quantum Materials Database"}, "ground_state": {"method": "r²SCAN+rVV10", "program": "our DFT code", "energy_above_hull_meV_per_atom": 0, "magnetic_order": "none"}, "notes_on_the_results": {"notes": ["VASP then ran HSE06 on three of the defect's structures and on the perfect cell, with the atoms held. Those are the states that were stable in r²SCAN or might become so, and the hybrid hasn't tested any other charge. The valence-band top is the perfect cell's highest level, moved by r²SCAN's step from its k-point to the true top, and the gap of 1.0 eV is HSE06's by our DFT code.", "As the Fermi level rises through the gap, the defect's charge goes from +1 to 0. (+1/0) is shallow: no deeper state of its electron was found, and a hydrogen-like model with a calculated band mass of 0.078 free-electron masses binds it by under 0.01 eV. No negative state was found to be stable in the gap (though the crossing (+1/−1) lies only 0.42 eV inside the conduction band).", "Counting from the valence-band top, the study from r²SCAN+rVV10's energies, in the same gap, has (+1/0) shallow, under 0.01 eV from the conduction-band bottom by a hydrogen-like model.", "At a charge of +1, it has 4 As at 2.74 Å, where Cd had 4 As at 2.64 Å.", "At a charge of −3 at least one starting structure didn't settle, or rearranged the whole cell, and is left out. The 4f electrons of Tm are held in the core, so any band edge, level or trapping that they would bring is left out.", "The remaining notes are on the crystal's structure and ground state.", "At its size, the gap in r²SCAN+rVV10 is typically 20 to 40% too narrow, by our tests, and can be under half the real one."]}, "run_times": {"this_property": ["Our DFT code, r²SCAN single point, 2 runs (8 atoms): 8 s (4×4×4 k-mesh) and 16 s (200 k-points) on 4 vCPUs (AMD EPYC).", "Our DFT code, r²SCAN single point with band energies, 3 runs (8 atoms): from 13 s (128 k-points, bands at 3 k-points) to 30 s (128 k-points, bands at 97 k-points) on 4 vCPUs (AMD EPYC), summing to 56 s.", "Our DFT code, HSE06 single point with band energies (8 atoms, 75 k-points, bands at 2 k-points): 71 s on 16 vCPUs (AMD EPYC).", "Our DFT code, r²SCAN DFPT Γ-point phonons, permittivity and Born charges with their ground state (8 atoms, 200 k-points, further k-points of its own for the field's response): 2.4 min on 16 vCPUs (AMD EPYC).", "pydefect, finite-size charge corrections, 26 runs: 2 to 3 s each on 4 vCPUs (AMD EPYC), summing to 55 s.", "Its runs, timed or not, include those on the perfect crystal, and the semilocal search for the defect's structures."]}}